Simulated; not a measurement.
{"formula": "Co0.5Ni0.5Si", "space_group": "P2_13", "property": "random alloy", "of": {"alloy": "Co1-xNixSi", "x": 0.5}, "method": {"name": "r²SCAN on a special quasirandom cell of 64 atoms, at 0 K and without the entropy of mixing", "program": "The DFT code, and icet 4.0 for the arrangement", "known_error": "We have no test on such alloys, and in our tests on six alloys of two metals, the mixing energy missed the measured or fitted one by 17 meV per atom on average, and by 48 in Cu–Au."}, "notes": ["Neither end member was found to have moments, and the cell was calculated without spin.", "The distances are means over each shared site's 13 nearest atoms.", "Our list of phases has no other structure of this formula, so none was compared.", "r²SCAN puts the magnetic metals Cr, Fe and Co too low in energy beside many of their compounds, so one that has been made can seem unstable, most of all where that element is among its competing phases. In our tests, the formation energies of CoSb, Co₂P, Zr₂Co, HfCo₂, FeGe, FeSi and Cr₃Si lay about 0.1 to 0.2 eV per atom above measured ones, but those of Pt's alloys with Cr or Fe (CrPt₃, FePt, FePt₃ and Fe₃Pt) lay about as far below."], "structure": {"cell": {"a": 4.417}, "sites": [[{"Co": 0.5, "Ni": 0.5}, "4a", 0.102, 0.102, 0.102], ["Si", "4a", 0.4044, 0.4044, 0.4044]], "relaxed_in": "r²SCAN", "starting_structure": "one between the relaxed CoSi and NiSi, both begun in the structure of CoSi, which is a measured one from the Crystallography Open Database"}, "values": {"mixing_energy_meV_per_atom": -18.0, "interaction_parameter_eV_per_shared_site": -0.144, "formation_energy_eV_per_atom": -0.441, "density_g_per_cm3": 6.7, "volume_Å3_per_atom": 10.77, "volume_above_vegards_law_percent": -0.5, "mean_nearest_neighbour_distances_Å": {"Co–Co": 2.74, "Co–Ni": 2.72, "Co–Si": 2.35, "Ni–Ni": 2.7, "Ni–Si": 2.38}}, "ground_state": {"method": "r²SCAN", "program": "dft", "energy_above_hull_meV_per_atom": 36}, "notes_on_the_results": {"notes": ["Among measured and predicted phases the hull is of CoSi (P2_13) and NiSi (Pnma), and lies 54 meV per atom below the end members in this structure, from which the mixing energy is taken.", "The mixing energy takes the end members on the cell's own k-points, and would be −17.9 meV per atom with them on their usual meshes. In our tests on small cells of metals, the k-points left errors of up to 4 meV per atom in the mixing energy.", "The structure is the supercell's average, in CoSi's symmetry, and the atoms lie up to 0.07 Å from its sites. A learned potential took the relaxation's first steps, and DFT finished it.", "The formation energy is relative to ferromagnetic fcc Ni, ferromagnetic fcc Co (lower in r²SCAN than its usual form) and diamond Si."]}, "run_times": {"this_property": ["The learned potential PET-OMat, first guess at the structure, which DFT may not use, 2 runs (8 atoms): 10 to 12 s each on 4 vCPUs (AMD EPYC).", "r²SCAN single point, 11 runs (8 atoms): from 4 s (432 k-points, light settings) to 82 s (432 k-points, spin-polarised, light settings) on 4 vCPUs, summing to 4.8 min.", "r²SCAN single point, 7 runs: from 37 s (8 atoms, 1,200 k-points) to 15 min (64 atoms, 150 k-points) on 16 vCPUs, summing to 20 min.", "r²SCAN relaxation, 2 runs (8 atoms, 432 k-points, 5 steps): 23 to 37 s each on 4 vCPUs.", "r²SCAN relaxation (64 atoms, 72 k-points, 4 steps): 30 min on 16 vCPUs (AMD EPYC).", "r²SCAN single point with band energies, 4 runs (8 atoms): from 6 s (9×9×9 k-mesh, bands at 9 k-points) to 1.7 min (9×9×9 k-mesh, bands at 508 k-points) on 4 vCPUs, summing to 2.5 min.", "The learned potential PET-MAD, relaxations of the shaken end members, with the choice of their supercell (64 atoms): 61 s on 4 vCPUs (AMD EPYC).", "icet and the learned potential PET-MAD, search for a special quasirandom structure, and its relaxation to start DFT from (64 atoms): 48 s on 4 vCPUs (AMD EPYC).", "Together these used 14 vCPU-hours.", "Its runs, timed or not, include those on its pure end members."]}}